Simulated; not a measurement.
{"formula": "WO3", "space_group": "P4/nmm", "property": "band gap under pressure", "method": {"name": "r²SCAN, from cells of slightly less and more volume with the shape and atoms relaxed, at 0 K", "program": "dft", "known_error": "In our tests of r²SCAN on nine mostly stiff crystals without moments, the gap's dE/d ln V was on average 1.0 eV from the measured one and its dE/dP 7 meV per GPa, though a soft crystal's error per GPa can be many times that."}, "notes": ["The slopes leave out spin–orbit coupling, which can change them.", "The remaining notes are on the crystal's structure and ground state.", "A real form can lie above another if it is made at high pressure or temperature. DFT can also misrank two forms, as r²SCAN puts rutile above anatase, and hcp Co above bcc."], "caution": "Some of these results are doubtful; see the notes after them.", "values": {"gap_slope_with_pressure_meV_per_GPa": 5.1, "gap_slope_with_log_volume_eV": -0.77, "least_direct_gap_slope_with_log_volume_eV": -0.88, "hydrostatic_bulk_modulus_GPa": 150}, "measured": ["Measured on WO3 (P21/c): bulk modulus 27 GPa."], "structure": {"origin_choice": 2, "cell": {"a": 5.301, "c": 3.969}, "sites": [["W", "2c", 0.25, 0.25, 0.0699], ["O", "2c", 0.25, 0.25, 0.5082], ["O", "4d", 0, 0, 0]], "relaxed_in": "r²SCAN", "starting_structure": "a calculated one from the Materials Project"}, "ground_state": {"method": "r²SCAN", "program": "dft", "energy_above_hull_meV_per_atom": 10, "band_gap_eV": 0.94, "band_gap_with_spin_orbit_eV": 0.89, "magnetic_order": "none"}, "notes_on_the_results": {"notes": ["With 2% less and more volume (steps of 0.02 in ln V), and the shape and atoms relaxed, the pressure changes by +3.37 and −2.62 GPa, which is a bulk modulus of 150 GPa. Each 1% of volume changes a by 0.16% and c by 0.67%.", "The r²SCAN gap changes by +16 meV when squeezed and by −15 meV when stretched, so dE/d ln V is −0.77 eV and dE/dP is 5.1 meV per GPa.", "The least direct gap changes by +17 meV when squeezed and by −19 meV when stretched, so its dE/d ln V is −0.88 eV and its dE/dP is 5.9 meV per GPa.", "A slope of under 1 eV in the volume is within the method's error, so even its sign is unsure.", "The remaining notes are on the crystal's structure and ground state.", "The crystal lies 10 meV per atom above another structure of this formula, a measured one (COD 2106293) in space group P-1.", "At its size, the gap in r²SCAN is typically 20 to 40% too narrow, by our tests, and can be under half the real one."]}, "run_times": {"this_property": ["r²SCAN relaxation in a fixed cell, 7 runs (8 atoms, 350 k-points): from 5 s (1 step) to 11 s (4 steps) on 4 vCPUs (AMD EPYC), summing to 62 s.", "r²SCAN single point with band energies, 3 runs (8 atoms, bands at 39 k-points): from 3 s (200 k-points) to 3 s (180 k-points) on 4 vCPUs (AMD EPYC), summing to 9 s.", "Together these used 4.7 vCPU-minutes."]}}